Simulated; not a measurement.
{"formula": "Fe4NiIr5", "space_group": "C2/m", "property": "altermagnetism and spin splitting", "method": {"name": "r²SCAN", "program": "dft", "known_error": "Its classing of a given order agreed with a second analysis for all 137 antiferromagnets in our tests, so it is as sure as the calculated order and structure."}, "notes": ["The values leave out spin–orbit coupling.", "The remaining notes are on the crystal's structure and ground state.", "r²SCAN puts the magnetic metals Cr, Fe and Co too low in energy beside many of their compounds, so one that has been made can seem unstable, most of all where that element is among its competing phases.", "r²SCAN can give a metal moments that are too large, or that the real one lacks, and can choose the wrong order."], "values": {"is_altermagnet": false, "largest_spin_moment_within_a_sphere_μB": 3.15}, "structure": {"cell": {"a": 11.474, "b": 2.685, "c": 8.828, "beta": 103.99}, "sites": [["Fe", "4i", 0.2001, 0, 0.5986], ["Fe", "4i", 0.4008, 0, 0.1963], ["Ni", "2a", 0, 0, 0], ["Ir", "2d", 0, 0.5, 0.5], ["Ir", "4i", 0.0996, 0, 0.299], ["Ir", "4i", 0.3001, 0, 0.8987]], "relaxed_in": "r²SCAN", "starting_structure": "a calculated one from the Alexandria database"}, "ground_state": {"method": "r²SCAN", "program": "dft", "energy_above_hull_meV_per_atom": 62, "magnetic_order": "antiferromagnetic"}, "notes_on_the_results": {"notes": ["In the calculated order, spins are parallel out to 2.73 Å, and opposed in all of the Fe2–Fe2 pairs at 4.47 Å and in all of the Fe1–Fe1 pairs at 4.50 Å. An element's sites are numbered as they come in the structure. The real crystal's pattern can be another.", "It isn't an altermagnet, since a translation takes one spin's atoms to the other's, which makes the two spins' bands the same at every k-point. None of the orders that were searched is one."]}}